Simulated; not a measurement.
{"material": "amorphous SiO₂/largely crystalline HfO₂ with an oxide layer of 75% Dy and 25% Ca", "family": "dipole layers between amorphous silica and largely crystalline hafnia", "design": {"dopant": "Ca", "codopant": "Dy", "share": 75}, "added_cations_1e14_per_cm2": {"Ca": 1.81, "Dy": 5.44}, "method": "Learned potentials made this structure. NEP89 quenched the two films, and PET-MAD relaxed them, and then, with every mass set to 25 u, melted the middle of the stack at 5000 K, held it at 3200 K for 4.5 ps, cooled it to 1400 K in 9 ps and then to 100 K, and relaxed it. r²SCAN in our DFT code at 500 eV (PAW, Γ point, dipole correction) then relaxed it for up to 12 steps, towards 0.12 eV/Å. Atoms tagged 0 stayed where the potentials put them, and those tagged 2 moved as one body. The undoped stacks' and crystalline oxides' values were calculated beforehand in our DFT code, with the same PAW files. A threshold shift is the vacuum step of a blank, which is the same stack with a layer of HfO₂, less this stack's. The learned potential is poor for open 4f shells, so it melted Y in place of Dy, and only the DFT relaxation tells the two apart. There Dy is trivalent, with its 4f electrons held in the core, so their levels are left out of the gap.", "check_against_measurements": "This method missed its check: for six elements, differences between mean shifts were 0.32 V off, where 0.25 was allowed and predicting no change gives 0.44. That supports a large change's direction, and not its size. The other quantities are unchecked. No measured shift was compared for Ca. Measured with Dy alone, in other stacks: about −0.25 V from a 1 nm cap, of which an unknown share reached the interface (Van Elshocht et al., Journal of Vacuum Science and Technology B 27, 209, 2009).", "limits": "There is no silicon channel, gate metal or fixed charge, and the layer was put at the interface by hand. The potentials have no explicit long-range electrostatics. PET-MAD's energies favour large dipoles more than r²SCAN's do, so it probably exaggerates differences between layers. The slab's free faces can set its gap. The melt's height is fixed by an assumed volume for each oxide, which the added thickness mostly repeats.", "note": "This is one small glass. Its step scatters from glass to glass by 0.6 to 1.2 V, depending on the layer, so only the mean of many is a prediction. A state's shares are as our DFT code divides it among the atoms, and another division would give other shares.", "caution": "Some of these results are doubtful; see the notes after them.", "zero_of_the_shifts": "The blank only adds HfO₂ to HfO₂, which should shift nothing, yet its vacuum step lies 0.26 ± 0.05 V from that of the stack with no layer, for an unknown cause. So the zero of these shifts is unsure by about that much, and those from the blank were mostly more negative than the measured ones.", "threshold_shift_of_all_cells_V": {"mean": -0.595, "standard_error": 0.078, "cells": 128, "mean_from_the_stack_with_no_layer": -0.33}, "r2SCAN": {"vacuum_step_hafnia_less_silica_eV": -0.096, "slab_gap_eV": 4.018, "highest_filled_state_shares": {"O": 0.95, "Si": 0.0, "Hf": 0.05, "Ca": 0.0, "Dy": 0.0}, "lowest_empty_state_shares": {"O": 0.65, "Si": 0.14, "Hf": 0.05, "Ca": 0.01, "Dy": 0.15}, "threshold_shift_V": -0.872, "largest_force_left_eV_per_angstrom": 0.075, "dopants": {"Ca": {"effective_coordination_number": 6.28, "oxygen_bond_angstrom": 2.403, "share_of_its_oxygens_on_Si": 0.64, "share_of_its_oxygens_on_Hf": 0.5}, "Dy": {"effective_coordination_number": 5.05, "oxygen_bond_angstrom": 2.248, "share_of_its_oxygens_on_Si": 0.39, "share_of_its_oxygens_on_Hf": 0.68}}, "Si_O_Si_bridges": 43, "oxygens_on_one_Si": 10, "O_O_bonds": 0}, "structure_from_the_learned_potentials": {"cell_angstrom": [10.5, 10.5, 29.0], "elements": "O O O Si O O Si O O Si Si Si O O Si Si O Si O Si O Si Si Si O O Si O Si O O O Si Si O O Si O O Si O O Si O O O O O O O O O O Si O Si Si O O Si O O O O O O O O Si O O O O Hf Hf O O O O O O O O Hf Hf O O Hf O O O Hf O O O O Hf Hf O O O O Hf O Hf O O O Hf O Hf Hf O O O O O Hf Hf Hf O O O Hf Hf O O Hf O Hf O O O Hf O Hf O O O O Hf O Hf O O O O Ca O O Dy Dy Ca Dy O O O Dy O Dy Dy O O", "tags": "0110111100111100010000100000110111010111101111010000110011100111100010102121122122212112121111111122221112222122121112211221221112222211211222111111111111111111111", "positions_angstrom": [[9.99, 1.163, 5.41], [6.666, 0.888, 11.144], [5.783, 7.87, 11.832], [6.334, 0.602, 7.2], [10.232, 8.217, 9.372], [8.935, 4.941, 12.642], [7.603, 4.303, 11.994], [0.519, 9.274, 11.635], [8.33, 4.993, 7.902], [7.31, 4.896, 9.166], [10.262, 2.043, 9.356], [3.831, 7.362, 9.391], [8.489, 9.712, 10.687], [0.348, 3.389, 10.019], [10.016, 8.405, 7.79], [2.273, 7.023, 7.02], [2.165, 5.665, 6.122], [9.328, 6.499, 13.061], [5.89, 4.426, 8.486], [10.462, 2.546, 6.199], [2.137, 4.033, 8.191], [7.879, 7.685, 5.976], [3.092, 2.256, 11.934], [8.198, 4.75, 6.285], [9.816, 9.944, 7.289], [5.176, 10.099, 6.648], [4.969, 8.501, 6.87], [7.59, 0.715, 6.181], [6.21, 1.652, 12.532], [7.152, 6.388, 9.841], [8.616, 7.689, 7.414], [4.662, 2.062, 12.382], [10.296, 0.448, 14.343], [9.756, 8.656, 10.828], [2.608, 6.528, 8.545], [7.749, 3.988, 10.416], [9.007, 10.452, 5.964], [1.26, 10.34, 14.681], [2.962, 2.823, 10.405], [7.702, 0.475, 9.962], [4.405, 9.708, 13.03], [3.49, 7.952, 6.425], [6.0, 6.503, 10.96], [9.097, 7.496, 11.751], [8.693, 1.692, 9.611], [6.647, 0.749, 13.788], [8.546, 9.016, 5.213], [10.334, 0.974, 12.768], [6.987, 0.029, 8.564], [0.841, 7.789, 7.069], [8.214, 6.169, 5.442], [1.482, 3.083, 5.838], [4.62, 6.188, 10.207], [4.124, 8.455, 12.142], [6.249, 7.796, 6.132], [5.566, 3.624, 7.087], [1.899, 3.96, 9.831], [8.108, 6.973, 14.052], [0.518, 0.809, 10.096], [2.477, 4.132, 6.606], [10.492, 2.224, 7.782], [7.129, 2.994, 12.751], [3.568, 7.212, 13.076], [3.445, 8.395, 10.623], [6.375, 5.427, 12.155], [5.664, 2.043, 7.4], [4.088, 3.887, 6.459], [4.992, 8.235, 8.458], [0.849, 0.382, 11.63], [6.736, 4.058, 6.038], [1.99, 5.214, 10.825], [9.41, 3.754, 5.855], [3.435, 0.418, 21.774], [8.747, 0.148, 19.397], [2.022, 5.674, 22.258], [5.002, 8.054, 18.664], [2.112, 7.334, 18.104], [8.643, 2.176, 23.738], [8.645, 9.172, 23.739], [2.28, 5.66, 20.219], [0.907, 0.425, 21.973], [6.158, 3.926, 21.974], [0.585, 9.176, 23.785], [6.203, 5.831, 18.134], [9.939, 0.424, 23.365], [8.245, 10.316, 17.478], [5.13, 4.11, 17.217], [2.023, 9.174, 22.259], [3.76, 8.924, 15.883], [8.644, 5.676, 23.74], [7.251, 2.408, 16.125], [0.87, 5.756, 17.584], [7.752, 1.999, 19.456], [5.57, 6.706, 16.372], [10.051, 6.001, 19.155], [2.27, 9.019, 20.063], [3.401, 7.332, 19.679], [6.243, 2.426, 17.97], [8.686, 7.419, 21.781], [3.393, 9.172, 23.732], [8.687, 0.42, 21.782], [0.584, 2.176, 23.786], [7.607, 0.499, 15.698], [9.753, 5.744, 16.311], [3.459, 4.276, 16.1], [6.159, 0.427, 21.973], [3.434, 3.922, 21.775], [0.906, 3.924, 21.97], [4.686, 7.424, 23.36], [4.246, 4.883, 14.35], [7.275, 9.176, 22.266], [2.021, 2.176, 22.258], [7.539, 9.17, 20.144], [5.832, 2.175, 23.787], [0.111, 0.789, 18.781], [10.414, 3.488, 17.806], [6.813, 8.988, 15.434], [4.686, 0.424, 23.359], [9.939, 3.924, 23.364], [1.493, 2.111, 18.083], [2.098, 2.451, 19.934], [0.908, 7.424, 21.972], [6.16, 7.426, 21.975], [3.531, 3.982, 19.717], [4.686, 3.924, 23.359], [5.833, 5.674, 23.787], [7.556, 4.244, 17.898], [5.396, 8.888, 16.918], [2.394, 4.266, 17.981], [7.273, 2.176, 22.265], [3.392, 2.173, 23.729], [3.393, 5.676, 23.73], [0.586, 5.674, 23.785], [9.939, 7.424, 23.364], [5.626, 0.521, 16.921], [8.647, 7.431, 19.692], [3.436, 7.42, 21.774], [4.915, 2.595, 19.384], [2.264, 0.284, 17.457], [8.684, 3.923, 21.782], [7.274, 5.675, 22.267], [5.833, 9.177, 23.786], [1.17, 9.305, 18.365], [7.662, 7.324, 17.91], [2.028, 5.675, 15.774], [0.352, 6.564, 13.542], [9.63, 1.611, 15.288], [7.334, 9.222, 13.034], [9.102, 9.806, 14.512], [9.988, 8.919, 19.425], [8.986, 4.08, 19.565], [5.5, 6.538, 14.252], [1.787, 7.932, 15.098], [2.232, 5.332, 12.953], [2.649, 2.478, 16.125], [2.367, 3.2, 12.998], [7.469, 5.731, 20.094], [3.209, 0.479, 15.394], [2.373, 0.773, 11.96], [9.032, 3.67, 16.141], [8.803, 7.847, 16.092], [4.743, 5.628, 19.481], [0.287, 8.362, 16.743]]}, "structure_after_r2SCAN": {"cell_angstrom": [10.5, 10.5, 29.0], "elements": "O O O Si O O Si O O Si Si Si O O Si Si O Si O Si O Si Si Si O O Si O Si O O O Si Si O O Si O O Si O O Si O O O O O O O O O O Si O Si Si O O Si O O O O O O O O Si O O O O Hf Hf O O O O O O O O Hf Hf O O Hf O O O Hf O O O O Hf Hf O O O O Hf O Hf O O O Hf O Hf Hf O O O O O Hf Hf Hf O O O Hf Hf O O Hf O Hf O O O Hf O Hf O O O O Hf O Hf O O O O Ca O O Dy Dy Ca Dy O O O Dy O Dy Dy O O", "tags": "0110111100111100010000100000110111010111101111010000110011100111100010102121122122212112121111111122221112222122121112211221221112222211211222111111111111111111111", "positions_angstrom": [[9.99, 1.163, 5.41], [6.609, 0.906, 11.014], [5.674, 7.822, 11.83], [6.334, 0.602, 7.2], [10.252, 8.187, 9.346], [8.932, 4.833, 12.55], [7.561, 4.232, 11.952], [0.55, 9.218, 11.575], [8.33, 4.993, 7.902], [7.31, 4.896, 9.166], [10.29, 2.001, 9.35], [3.82, 7.358, 9.37], [8.504, 9.696, 10.657], [0.391, 3.317, 10.043], [10.016, 8.405, 7.79], [2.273, 7.023, 7.02], [2.165, 5.665, 6.122], [9.307, 6.402, 12.933], [5.89, 4.426, 8.486], [10.462, 2.546, 6.199], [2.137, 4.033, 8.191], [7.879, 7.685, 5.976], [3.099, 2.228, 11.882], [8.198, 4.75, 6.285], [9.816, 9.944, 7.289], [5.176, 10.099, 6.648], [4.969, 8.501, 6.87], [7.59, 0.715, 6.181], [6.193, 1.572, 12.448], [7.123, 6.382, 9.839], [8.616, 7.689, 7.414], [4.647, 2.005, 12.382], [10.359, 0.256, 14.182], [9.769, 8.627, 10.793], [2.608, 6.528, 8.545], [7.732, 3.942, 10.374], [9.007, 10.452, 5.964], [1.318, 10.116, 14.42], [3.026, 2.84, 10.366], [7.721, 0.467, 9.939], [4.21, 9.698, 12.983], [3.49, 7.952, 6.425], [5.952, 6.464, 10.947], [9.084, 7.434, 11.642], [8.723, 1.674, 9.608], [6.63, 0.544, 13.587], [8.546, 9.016, 5.213], [10.368, 0.93, 12.655], [6.987, 0.029, 8.564], [0.841, 7.789, 7.069], [8.214, 6.169, 5.442], [1.482, 3.083, 5.838], [4.587, 6.168, 10.172], [3.996, 8.434, 12.094], [6.249, 7.796, 6.132], [5.566, 3.624, 7.087], [1.917, 3.944, 9.827], [8.048, 6.847, 13.864], [0.543, 0.718, 9.991], [2.477, 4.132, 6.606], [10.492, 2.224, 7.782], [7.116, 2.91, 12.712], [3.42, 7.202, 12.99], [3.397, 8.407, 10.558], [6.342, 5.363, 12.099], [5.664, 2.043, 7.4], [4.088, 3.887, 6.459], [4.992, 8.235, 8.458], [0.884, 0.325, 11.536], [6.736, 4.058, 6.038], [1.968, 5.215, 10.781], [9.41, 3.754, 5.855], [3.288, 0.123, 21.378], [8.658, -0.119, 19.115], [1.875, 5.38, 21.862], [4.865, 7.909, 18.477], [1.993, 7.081, 17.644], [8.496, 1.881, 23.342], [8.498, 8.877, 23.343], [2.109, 5.353, 19.766], [0.76, 0.13, 21.577], [6.011, 3.632, 21.578], [0.438, 8.881, 23.389], [6.161, 5.497, 17.847], [9.792, 0.13, 22.969], [8.101, 9.972, 17.215], [5.12, 3.825, 16.836], [1.876, 8.88, 21.863], [3.918, 8.607, 15.644], [8.497, 5.382, 23.344], [7.261, 2.158, 15.812], [0.849, 5.375, 17.334], [7.673, 1.743, 19.116], [5.513, 6.49, 16.211], [9.953, 5.743, 18.804], [2.132, 8.716, 19.707], [3.253, 7.065, 19.283], [6.178, 2.147, 17.622], [8.539, 7.124, 21.385], [3.246, 8.878, 23.336], [8.54, 0.126, 21.386], [0.438, 1.881, 23.39], [7.634, 0.26, 15.446], [9.755, 5.552, 16.052], [3.444, 3.96, 15.712], [6.012, 0.132, 21.577], [3.287, 3.627, 21.379], [0.759, 3.63, 21.574], [4.54, 7.13, 22.964], [4.234, 4.84, 14.076], [7.128, 8.881, 21.87], [1.874, 1.881, 21.862], [7.418, 8.896, 19.763], [5.686, 1.88, 23.391], [0.011, 0.538, 18.375], [10.388, 3.27, 17.467], [6.788, 8.765, 15.139], [4.539, 0.129, 22.963], [9.792, 3.63, 22.968], [1.461, 1.808, 17.667], [2.002, 2.156, 19.532], [0.761, 7.129, 21.576], [6.013, 7.132, 21.579], [3.446, 3.686, 19.352], [4.54, 3.63, 22.963], [5.686, 5.38, 23.391], [7.548, 3.978, 17.534], [5.498, 8.667, 16.793], [2.391, 3.906, 17.576], [7.126, 1.881, 21.869], [3.245, 1.878, 23.333], [3.246, 5.381, 23.334], [0.439, 5.379, 23.389], [9.792, 7.129, 22.968], [5.585, 0.318, 16.633], [8.571, 7.173, 19.34], [3.289, 7.126, 21.378], [4.851, 2.337, 19.028], [2.262, 0.002, 17.146], [8.537, 3.628, 21.386], [7.127, 5.381, 21.871], [5.686, 8.882, 23.39], [1.052, 9.134, 18.043], [7.534, 7.115, 17.594], [1.953, 5.324, 15.434], [0.308, 6.518, 13.432], [9.72, 1.373, 15.193], [7.408, 9.025, 12.864], [9.119, 9.652, 14.254], [9.891, 8.677, 19.145], [8.93, 3.801, 19.212], [5.377, 6.602, 14.146], [1.808, 7.705, 15.074], [2.178, 5.28, 12.93], [2.723, 2.138, 15.742], [2.326, 3.134, 12.938], [7.368, 5.442, 19.706], [3.357, 0.149, 15.033], [2.401, 0.744, 11.817], [9.001, 3.472, 15.81], [8.776, 7.643, 15.855], [4.606, 5.362, 19.082], [0.173, 8.388, 16.403]]}, "notes_on_the_results": {"known_limit": "Where our DFT code holds a lanthanide's 4f shell in the core, it uses pslibrary's PAW files with an added f projector. That projector was set by agreement with VASP, so a repeat in VASP isn't wholly independent. "}, "run_times": ["melt and quench of 2 cells with the learned potential PET-MAD, 64 runs (163 atoms): 2,611 to 8,496 s each on 4 vCPUs (AMD EPYC, Intel Xeon).", "r²SCAN relaxation in our DFT code, 128 runs (163 atoms): 133 to 1,072 s each on 16 vCPUs (AMD EPYC, Intel Xeon).", "HSE06 single point in our DFT code, 4 runs (163 atoms): 507 to 1,267 s each on 16 vCPUs (AMD EPYC, Intel Xeon)."]}